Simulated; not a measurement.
{"formula": "KVS3", "space_group": "P2_1/m", "property": "Bader charges", "method": {"name": "r²SCAN+rVV10, with Bader's analysis of the density", "program": "our DFT code", "known_error": "In our tests on over 100 crystals, our DFT code's and VASP's mean charges of an element differed by 0.01 e in the median, and by about 0.3 e at most, in perchlorates, where our DFT code's match a calculation with all the electrons."}, "notes": ["Sites are numbered by element in the order of the structure's list, and are given only where an element's atoms differ by 0.05 e or more.", "A Bader charge is not an oxidation state: in a salt it's usually smaller, and in an alloy it also counts how the atoms share the space.", "Our own script averages the atoms' charges, and gives any maximum of the density on a bond between two like atoms of a non-metal or metalloid to those atoms.", "Electrons between the atoms, as in an electride, count as an atom's unless the density has a maximum there."], "caution": "The crystal's structure or ground state is in some doubt; see the notes after the results.", "structure": {"cell": {"a": 6.19, "b": 6.184, "c": 6.651, "beta": 109.68}, "sites": [["K", "2e", 0.2063, 0.25, 0.3167], ["V", "2e", 0.5731, 0.25, 0.9484], ["S", "2e", 0.8462, 0.25, 0.8349], ["S", "4f", 0.3319, 0.509, 0.7614]], "relaxed_in": "r²SCAN+rVV10", "starting_structure": "a calculated one from the Alexandria database"}, "values": {"mean_charges_e": {"K": 0.84, "V": 1.63, "S": -0.82}, "charges_of_unlike_sites_e": {"S1": -0.73, "S2": -0.87}, "mean_basin_volumes_Å3": {"K": 20.6, "V": 9.2, "S": 30.0}}, "ground_state": {"method": "r²SCAN+rVV10", "program": "our DFT code", "energy_above_hull_meV_per_atom": 66, "magnetic_order": "none"}, "notes_on_the_results": {"notes": ["The remaining notes are on the crystal's structure and ground state.", "The ground state's bands, in r²SCAN+rVV10, touch or overlap only slightly, and that functional can close a real gap."]}, "run_times": {"this_property": ["Our DFT code, r²SCAN+rVV10 single point with Bader charges (10 atoms, 352 k-points): 23 s on 16 vCPUs (Intel Xeon)."]}}